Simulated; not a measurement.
{"material": "CoAl(110) on TaSi₂(0001) (C40 structure)", "family": "metal films on silicides and a germanide", "design": {"metal": "CoAl(110)", "substrate": "TaSi2(0001)"}, "interface": "CoAl(110) on TaSi₂(0001) (C40 structure)", "metal_structure": "caesium chloride", "model": "A clean film on a clean face, at 0 K. It is strained to a common cell with at least six of its atoms to a layer, and never to a smaller one or a multiple of that, even where the two lattices match, so it usually meets the face at many different sites. The work of adhesion is the work to part them, or twice the metal's surface energy if that is less. The contact angle follows from it by the Young–Dupré equation.", "method": "r²SCAN+rVV10 with PAW at 450 eV, in the DFT code. The learned potential PET-MAD searched for the face's reconstruction and the film's placing, and DFT relaxed the lowest that it found, with the ceramic's lower half held and the film's outer layers rigid. There is no dipole correction. Each material's crystal and surface energy, and an insulator's band edges, were calculated once beforehand, and aren't among this design's timed runs.", "check_against_measurements": {"summary": "No measurement of wetting was found for these crystals, so the values are unchecked. On insulating oxides and halides, the same method's changes were 0.73 J/m² off, against 0.84 for predicting none.", "properties": {}}, "warnings": ["The film is perfectly ordered, and none of its elements is let gather at a face. Its contact angle is only formal."], "work_of_adhesion_J_per_m2": 4.23, "work_to_part_J_per_m2": 4.23, "work_to_part_before_sides_relax_J_per_m2": 4.96, "work_to_part_by_PET_MAD_J_per_m2": 3.6, "given_back_as_sides_relax_J_per_m2": {"film": 0.65, "ceramic": 0.08}, "contact_angle_degrees": 54, "metal_surface_energy_J_per_m2": 2.67, "ceramic_surface_energy_mean_of_both_faces_J_per_m2": 2.76, "first_layer_above_highest_ceramic_atom_angstrom": 2.07, "first_layer_to_nearest_ceramic_atom": {"Al–Ta": {"least_angstrom": 2.57, "mean_angstrom": 2.79, "film_atoms": 7, "film_atoms_near_the_least": 6, "near_means_within_angstrom": 0.35}, "Al–Si": {"least_angstrom": 2.57, "mean_angstrom": 2.93, "film_atoms": 7, "film_atoms_near_the_least": 5, "near_means_within_angstrom": 0.35}, "Co–Ta": {"least_angstrom": 3.03, "mean_angstrom": 3.06, "film_atoms": 7, "film_atoms_near_the_least": 7, "near_means_within_angstrom": 0.35}, "Co–Si": {"least_angstrom": 2.25, "mean_angstrom": 2.27, "film_atoms": 7, "film_atoms_near_the_least": 7, "near_means_within_angstrom": 0.35}}, "in_the_top_angstrom_of_a_cell_of_the_bare_face": "2 Si and 1 Ta", "area_angstrom2": 78.7, "film_principal_strains": [0.0572, -0.0528], "angle_as_laid_between_film_shortest_in_plane_bond_and_face_shortest_repeat_degrees": 0.0, "k_mesh": [5, 2, 1], "crystals": ["TaSi₂ is indexed in P6422, with a = 4.767 Å, c = 6.556 Å, as DFT relaxed it. It started from the Crystallography Open Database's entry 1532207, which PET-MAD relaxed first.", "CoAl is indexed in Pm-3m, with a = 2.818 Å, as DFT relaxed it. It started from the Materials Project's entry mp-284, which PET-MAD relaxed first."], "structure_relaxed_by_PET_MAD": {"cell_angstrom": [[4.767, 0.0, 0.0], [0.0, 16.512, 0.0], [0.0, 0.0, 30.283]], "elements": ["Ta", "Ta", "Ta", "Ta", "Si", "Si", "Si", "Si", "Si", "Si", "Si", "Si", "Ta", "Ta", "Ta", "Ta", "Si", "Si", "Si", "Si", "Si", "Si", "Si", "Si", "Ta", "Ta", "Ta", "Ta", "Si", "Si", "Si", "Si", "Si", "Si", "Si", "Si", "Ta", "Ta", "Ta", "Ta", "Si", "Si", "Si", "Si", "Si", "Si", "Si", "Si", "Ta", "Ta", "Ta", "Ta", "Si", "Si", "Si", "Si", "Si", "Si", "Si", "Si", "Ta", "Ta", "Ta", "Ta", "Si", "Si", "Si", "Si", "Si", "Si", "Si", "Si", "Al", "Al", "Al", "Al", "Al", "Al", "Al", "Co", "Co", "Co", "Co", "Co", "Co", "Co", "Al", "Al", "Al", "Al", "Al", "Al", "Al", "Co", "Co", "Co", "Co", "Co", "Co", "Co", "Al", "Al", "Al", "Al", "Al", "Al", "Al", "Co", "Co", "Co", "Co", "Co", "Co", "Co", "Al", "Al", "Al", "Al", "Al", "Al", "Al", "Co", "Co", "Co", "Co", "Co", "Co", "Co"], "positions_angstrom": [[2.385, 0.001, 5.676], [0.001, 4.129, 5.676], [2.385, 8.257, 5.676], [0.001, 12.385, 5.676], [0.022, 1.412, 5.501], [2.405, 5.54, 5.501], [0.022, 9.668, 5.501], [2.405, 13.796, 5.501], [2.365, 2.716, 5.5], [4.748, 6.844, 5.5], [2.365, 10.972, 5.5], [4.748, 15.1, 5.5], [3.576, 2.064, 7.782], [1.192, 6.192, 7.782], [3.576, 10.32, 7.782], [1.192, 14.448, 7.782], [1.261, 3.483, 7.76], [3.644, 7.611, 7.76], [1.261, 11.739, 7.76], [3.644, 15.867, 7.76], [1.124, 0.645, 7.76], [3.507, 4.773, 7.76], [1.124, 8.901, 7.76], [3.507, 13.029, 7.76], [1.192, 2.064, 9.962], [3.575, 6.192, 9.962], [1.192, 10.32, 9.962], [3.575, 14.448, 9.962], [3.632, 0.655, 9.962], [1.249, 4.783, 9.962], [3.632, 8.911, 9.962], [1.249, 13.039, 9.962], [3.518, 3.473, 9.962], [1.134, 7.601, 9.962], [3.518, 11.729, 9.962], [1.134, 15.857, 9.962], [2.38, -0.007, 12.149], [-0.002, 4.126, 12.139], [2.384, 8.258, 12.147], [-0.001, 12.381, 12.166], [0.001, 1.315, 12.15], [2.386, 5.448, 12.151], [0.002, 9.571, 12.149], [2.39, 13.693, 12.161], [2.379, 2.806, 12.151], [-0.0, 6.936, 12.152], [2.379, 11.069, 12.162], [-0.001, 15.193, 12.151], [3.575, 2.062, 14.338], [1.192, 6.191, 14.343], [3.585, 10.324, 14.334], [1.185, 14.442, 14.334], [1.253, 3.488, 14.314], [3.648, 7.629, 14.309], [1.259, 11.736, 14.352], [3.624, 15.84, 14.33], [1.12, 0.632, 14.313], [3.511, 4.767, 14.312], [1.145, 8.928, 14.332], [3.514, 13.033, 14.356], [1.197, 2.034, 16.4], [3.565, 6.215, 16.395], [1.217, 10.326, 16.486], [3.558, 14.444, 16.488], [3.478, 0.655, 16.489], [1.153, 4.724, 16.592], [3.642, 8.881, 16.612], [1.171, 13.107, 16.602], [3.609, 3.53, 16.592], [1.29, 7.609, 16.496], [3.613, 11.658, 16.598], [1.14, 15.874, 16.614], [4.123, 5.273, 18.837], [5.452, 19.454, 18.85], [2.67, 7.64, 18.776], [4.78, 12.361, 18.804], [6.122, 10.021, 19.023], [3.438, 14.7, 19.027], [6.892, 17.084, 18.777], [5.036, 7.786, 18.517], [6.516, 5.341, 18.73], [3.72, 10.094, 18.57], [5.839, 14.632, 18.565], [2.397, 12.37, 18.436], [4.531, 16.923, 18.477], [3.06, 19.374, 18.721], [5.777, 6.49, 20.738], [2.403, 4.105, 20.757], [4.406, 8.833, 20.742], [6.495, 13.524, 20.745], [3.065, 11.2, 20.745], [5.157, 15.892, 20.738], [3.792, 18.231, 20.738], [3.399, 6.486, 20.806], [4.786, 4.107, 20.786], [6.807, 8.808, 20.826], [4.128, 13.514, 20.856], [5.434, 11.21, 20.856], [2.755, 15.915, 20.83], [6.172, 18.237, 20.809], [4.103, 5.285, 22.791], [5.465, 19.438, 22.791], [2.741, 7.644, 22.791], [4.784, 12.362, 22.791], [6.146, 10.003, 22.791], [3.422, 14.72, 22.791], [6.827, 17.079, 22.791], [5.125, 7.644, 22.791], [6.487, 5.285, 22.791], [3.763, 10.003, 22.791], [5.806, 14.72, 22.791], [2.401, 12.362, 22.791], [4.444, 17.079, 22.791], [3.082, 19.438, 22.791], [5.806, 6.464, 24.783], [2.401, 4.106, 24.783], [4.444, 8.823, 24.783], [6.487, 13.541, 24.783], [3.082, 11.182, 24.783], [5.125, 15.9, 24.783], [3.763, 18.259, 24.783], [3.422, 6.464, 24.783], [4.784, 4.106, 24.783], [6.827, 8.823, 24.783], [4.103, 13.541, 24.783], [5.465, 11.182, 24.783], [2.741, 15.9, 24.783], [6.146, 18.259, 24.783]]}, "structure_relaxed_by_DFT": {"cell_angstrom": [[4.767, 0.0, 0.0], [0.0, 16.512, 0.0], [0.0, 0.0, 30.283]], "elements": ["Ta", "Ta", "Ta", "Ta", "Si", "Si", "Si", "Si", "Si", "Si", "Si", "Si", "Ta", "Ta", "Ta", "Ta", "Si", "Si", "Si", "Si", "Si", "Si", "Si", "Si", "Ta", "Ta", "Ta", "Ta", "Si", "Si", "Si", "Si", "Si", "Si", "Si", "Si", "Ta", "Ta", "Ta", "Ta", "Si", "Si", "Si", "Si", "Si", "Si", "Si", "Si", "Ta", "Ta", "Ta", "Ta", "Si", "Si", "Si", "Si", "Si", "Si", "Si", "Si", "Ta", "Ta", "Ta", "Ta", "Si", "Si", "Si", "Si", "Si", "Si", "Si", "Si", "Al", "Al", "Al", "Al", "Al", "Al", "Al", "Co", "Co", "Co", "Co", "Co", "Co", "Co", "Al", "Al", "Al", "Al", "Al", "Al", "Al", "Co", "Co", "Co", "Co", "Co", "Co", "Co", "Al", "Al", "Al", "Al", "Al", "Al", "Al", "Co", "Co", "Co", "Co", "Co", "Co", "Co", "Al", "Al", "Al", "Al", "Al", "Al", "Al", "Co", "Co", "Co", "Co", "Co", "Co", "Co"], "positions_angstrom": [[2.385, 0.001, 5.676], [0.001, 4.129, 5.676], [2.385, 8.257, 5.676], [0.001, 12.385, 5.676], [0.022, 1.412, 5.501], [2.405, 5.54, 5.501], [0.022, 9.668, 5.501], [2.405, 13.796, 5.501], [2.365, 2.716, 5.5], [4.748, 6.844, 5.5], [2.365, 10.972, 5.5], [4.748, 15.1, 5.5], [3.576, 2.064, 7.782], [1.192, 6.192, 7.782], [3.576, 10.32, 7.782], [1.192, 14.448, 7.782], [1.261, 3.483, 7.76], [3.644, 7.611, 7.76], [1.261, 11.739, 7.76], [3.644, 15.867, 7.76], [1.124, 0.645, 7.76], [3.507, 4.773, 7.76], [1.124, 8.901, 7.76], [3.507, 13.029, 7.76], [1.192, 2.064, 9.962], [3.575, 6.192, 9.962], [1.192, 10.32, 9.962], [3.575, 14.448, 9.962], [3.632, 0.655, 9.962], [1.249, 4.783, 9.962], [3.632, 8.911, 9.962], [1.249, 13.039, 9.962], [3.518, 3.473, 9.962], [1.134, 7.601, 9.962], [3.518, 11.729, 9.962], [1.134, 15.857, 9.962], [2.386, -0.002, 12.148], [0.0, 4.13, 12.142], [2.383, 8.261, 12.149], [0.0, 12.387, 12.156], [0.004, 1.324, 12.151], [2.391, 5.451, 12.158], [0.009, 9.576, 12.155], [2.39, 13.706, 12.159], [2.376, 2.81, 12.156], [-0.002, 6.935, 12.153], [2.379, 11.066, 12.158], [-0.007, 15.196, 12.155], [3.585, 2.07, 14.353], [1.187, 6.194, 14.359], [3.578, 10.319, 14.362], [1.193, 14.458, 14.364], [1.273, 3.497, 14.334], [3.664, 7.623, 14.32], [1.267, 11.749, 14.342], [3.64, 15.866, 14.346], [1.108, 0.64, 14.315], [3.497, 4.764, 14.336], [1.13, 8.911, 14.346], [3.508, 13.032, 14.346], [1.234, 2.029, 16.406], [3.542, 6.225, 16.413], [1.21, 10.368, 16.458], [3.566, 14.425, 16.469], [3.518, 0.675, 16.541], [1.127, 4.742, 16.637], [3.628, 8.885, 16.65], [1.157, 13.124, 16.622], [3.646, 3.513, 16.64], [1.254, 7.604, 16.549], [3.625, 11.65, 16.614], [1.147, 15.88, 16.652], [4.14, 5.269, 18.826], [5.428, 19.443, 18.832], [2.666, 7.616, 18.77], [4.784, 12.351, 18.797], [6.123, 10.0, 19.003], [3.44, 14.696, 19.018], [6.902, 17.091, 18.765], [5.033, 7.714, 18.586], [6.531, 5.321, 18.753], [3.732, 10.082, 18.574], [5.836, 14.633, 18.566], [2.398, 12.368, 18.397], [4.539, 16.96, 18.538], [3.035, 19.384, 18.746], [5.777, 6.474, 20.75], [2.399, 4.094, 20.769], [4.407, 8.824, 20.746], [6.5, 13.518, 20.738], [3.057, 11.187, 20.738], [5.154, 15.88, 20.744], [3.787, 18.226, 20.743], [3.399, 6.467, 20.793], [4.781, 4.095, 20.777], [6.806, 8.79, 20.807], [4.131, 13.505, 20.841], [5.427, 11.195, 20.837], [2.754, 15.916, 20.811], [6.164, 18.232, 20.788], [4.1, 5.275, 22.785], [5.462, 19.428, 22.785], [2.738, 7.634, 22.785], [4.781, 12.352, 22.785], [6.142, 9.993, 22.785], [3.419, 14.71, 22.785], [6.823, 17.069, 22.785], [5.121, 7.634, 22.785], [6.483, 5.275, 22.785], [3.759, 9.993, 22.785], [5.802, 14.71, 22.785], [2.397, 12.352, 22.785], [4.44, 17.069, 22.785], [3.078, 19.428, 22.785], [5.802, 6.454, 24.777], [2.397, 4.096, 24.777], [4.44, 8.813, 24.777], [6.483, 13.531, 24.777], [3.078, 11.172, 24.777], [5.121, 15.89, 24.777], [3.759, 18.249, 24.777], [3.419, 6.454, 24.777], [4.781, 4.096, 24.777], [6.823, 8.813, 24.777], [4.1, 13.531, 24.777], [5.462, 11.172, 24.777], [2.738, 15.89, 24.777], [6.142, 18.249, 24.777]]}, "run_times": ["search of a film's placings with PET-MAD (128 atoms): 59 s on 16 vCPUs (AMD EPYC).", "r²SCAN+rVV10 relaxation of a slab, 5 runs (56 to 128 atoms): 65 to 324 s each on 16 vCPUs (AMD EPYC, Intel Xeon)."]}